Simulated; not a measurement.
{"formula": "Cu4TeS3", "space_group": "Pmn2_1", "property": "plasma frequency and Fermi velocity", "method": {"name": "r²SCAN", "program": "The DFT code and BoltzTraP2 26.3.1", "known_error": "In our tests on 28 metals, its plasma frequencies missed the measured ones by 13% in the median and were mostly too high, most of all in the magnets Fe and FeSn, at 1.7 and 2.6 times the measured."}, "notes": ["BoltzTraP2 interpolated the bands from 2090 irreducible k-points. The sums over the Fermi surface are at 300 K, without spin–orbit coupling. The plasma frequency is Drude's, unscreened. All electrons are taken to have one mean free path λ, which isn't calculated. Correlations that make electrons heavier are left out."], "structure": {"cell": {"a": 7.416, "b": 6.344, "c": 6.414}, "sites": [["Cu", "2a", 0, 0.1634, 0], ["Cu", "2a", 0, 0.7925, 0.459], ["Cu", "4b", 0.2234, 0.6483, 0.9584], ["Te", "2a", 0, 0.1621, 0.6078], ["S", "2a", 0, 0.8269, 0.1129], ["S", "4b", 0.2495, 0.3307, 0.1105]], "relaxed_in": "r²SCAN", "starting_structure": "a calculated one from the Alexandria database"}, "values": {"plasma_frequency_eV": 3.32, "rms_fermi_velocity_1e5_m_per_s": 3.44, "resistivity_times_mean_free_path_1e-16_ohm_m2": 16.6, "lowest_plasma_frequency_eV": 3.02, "highest_plasma_frequency_eV": 3.84, "resistivity_times_mean_free_path_along_best_axis_1e-16_ohm_m2": 12.7, "resistivity_times_mean_free_path_along_worst_axis_1e-16_ohm_m2": 20.2}, "ground_state": {"method": "r²SCAN", "program": "dft", "energy_above_hull_meV_per_atom": 36, "magnetic_order": "none"}, "notes_on_the_results": {"notes": ["The plasma frequency is 3.84 eV along c, 3.04 along b and 3.02 along a, with a root mean square of 3.32. On their own k-mesh, these sums have 0.68 states per eV and atom at the Fermi level.", "The resistivity times λ is 12.7 × 10⁻¹⁶ Ω m² along c, 19.0 along b and 20.2 along a, with a harmonic mean of 16.6."]}, "run_times": {"this_property": ["r²SCAN single point with band energies, 12 runs (16 atoms, 150 k-points): from 20 s (bands at 54 k-points) to 2.0 min (bands at 697 k-points) on 16 vCPUs (AMD EPYC), summing to 12 min.", "BoltzTraP2, band interpolation and Boltzmann transport, 5 runs (16 atoms, 9 bands): from 4 s (54 irreducible k-points) to 35 s (2,090 irreducible k-points) on 4 vCPUs (AMD EPYC), summing to 55 s.", "Together these used 3.1 vCPU-hours."]}}